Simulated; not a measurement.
{"formula": "CaLaAuSi3", "space_group": "Fmmm", "property": "plasma frequency and Fermi velocity", "method": {"name": "r²SCAN", "program": "The DFT code and BoltzTraP2 26.3.1", "known_error": "In our tests on 28 metals, its plasma frequencies missed the measured ones by 13% in the median and were mostly too high, most of all in the magnets Fe and FeSn, at 1.7 and 2.6 times the measured."}, "notes": ["BoltzTraP2 interpolated the bands from 381 irreducible k-points. The sums over the Fermi surface are at 300 K, without spin–orbit coupling. The plasma frequency is Drude's, unscreened. All electrons are taken to have one mean free path λ, which isn't calculated. Correlations that make electrons heavier are left out."], "structure": {"cell": {"a": 8.263, "b": 8.847, "c": 14.355}, "sites": [["Ca", "8f", 0.25, 0.25, 0.25], ["La", "8h", 0, 0.2444, 0], ["Au", "8i", 0, 0, 0.3306], ["Si", "8i", 0, 0, 0.1632], ["Si", "16n", 0.247, 0, 0.082]], "relaxed_in": "r²SCAN", "starting_structure": "a calculated one from the Open Quantum Materials Database"}, "values": {"plasma_frequency_eV": 3.13, "rms_fermi_velocity_1e5_m_per_s": 4.66, "resistivity_times_mean_free_path_1e-16_ohm_m2": 24.5, "lowest_plasma_frequency_eV": 2.65, "highest_plasma_frequency_eV": 3.42, "resistivity_times_mean_free_path_along_best_axis_1e-16_ohm_m2": 20.1, "resistivity_times_mean_free_path_along_worst_axis_1e-16_ohm_m2": 34.4}, "ground_state": {"method": "r²SCAN", "program": "dft", "energy_above_hull_meV_per_atom": 0, "magnetic_order": "none"}, "notes_on_the_results": {"notes": ["The plasma frequency is 3.42 eV along c, 3.26 along a and 2.65 along b, with a root mean square of 3.13. On their own k-mesh, these sums have 0.38 states per eV and atom at the Fermi level.", "The resistivity times λ is 20.1 × 10⁻¹⁶ Ω m² along c, 23.0 along a and 34.4 along b, with a harmonic mean of 24.5."]}, "run_times": {"this_property": ["r²SCAN single point with band energies, 5 runs (12 atoms, 192 k-points): from 14 s (bands at 62 k-points) to 31 s (bands at 381 k-points) on 16 vCPUs (AMD EPYC), summing to 2.0 min.", "BoltzTraP2, band interpolation and Boltzmann transport, 3 runs (12 atoms, 4 bands): from 3 s (62 irreducible k-points) to 4 s (152 irreducible k-points) on 4 vCPUs (AMD EPYC), summing to 10 s.", "Together these used 32 vCPU-minutes."]}}